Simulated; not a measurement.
{"formula": "Rb3K2InI6", "space_group": "C2/m", "property": "band gap", "method": {"name": "HSE06, without phonons or spin–orbit coupling, but for the values that name the coupling", "program": "dft", "known_error": "In our tests on 31 oxides and halides of Zn, Cd, Ga, In, Ge, Sn or Sb, HSE06's gap was nearly always narrower than the measured one, by 0.55 eV on average."}, "notes": ["The change that spin–orbit coupling makes to the gap is from HSE06 made self-consistent with it.", "Coordinates of k are in the reciprocal axes of the conventional cell."], "values": {"band_gap_eV": 3.72, "gap_type": "direct", "valence_top_at": "zone-boundary point k = (1, 0, −0.5)", "conduction_bottom_at": "zone-boundary point k = (1, 0, −0.5)", "least_direct_gap_eV": 3.72, "band_gap_with_spin_orbit_eV": 3.62, "least_direct_gap_with_spin_orbit_eV": 3.62}, "structure": {"cell": {"a": 22.001, "b": 5.043, "c": 10.109, "beta": 103.22}, "sites": [["Rb", "2a", 0, 0, 0], ["Rb", "4i", 0.3341, 0, 0.6653], ["K", "4i", 0.3334, 0, 0.1662], ["In", "2c", 0, 0, 0.5], ["I", "4i", 0.1637, 0, 0.591], ["I", "4i", 0.1693, 0, 0.0777], ["I", "4i", 0.4969, 0, 0.2576]], "relaxed_in": "r²SCAN+rVV10", "starting_structure": "a calculated one from the Alexandria database"}, "ground_state": {"method": "r²SCAN+rVV10", "program": "dft", "energy_above_hull_meV_per_atom": 16, "band_gap_eV": 3.29, "band_gap_with_spin_orbit_eV": 3.21, "magnetic_order": "none"}, "notes_on_the_results": {"notes": ["The valence bands are as high at a point near k = (0.73, 0.25, −0.09), to within 0.01 eV."]}, "run_times": {"this_property": ["HSE06 single point with band energies, 2 runs (12 atoms, 10 k-points): 10 s (bands at 2 k-points) and 35 s (bands at 7 k-points) on 16 vCPUs.", "HSE06+SOC single point with band energies (12 atoms, 10 k-points, bands at 2 k-points): 90 s on 32 vCPUs (Intel Xeon).", "Together these used 60 vCPU-minutes."]}}